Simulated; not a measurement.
{"formula": "Na2PtH6", "space_group": "Fm-3m", "property": "point defect", "of": {"defect": "Li on Na's site"}, "method": {"name": "r²SCAN supercell at one k-point, searched from several starting structures in PBEsol, corrected for its size, and set against HSE06's band edges", "program": "VASP 6.6.1, with our DFT code for the band edges and the permittivity, and pydefect 0.10.1 for the correction"}, "notes": ["An electron that might trap itself beside it wasn't sought. This Li has no valence electron left to give once the defect's charge is 0, so at +2 the further holes are on the host's atoms. Only the nearest neighbours are listed, so longer bonds may be left out. In such a compound of Pt, HSE06's gap may be too wide as well as too narrow, and the levels' depths err with it. The edges' error also passes into the formation energies of charged states, and of those with a shallow or localised carrier.", "The remaining notes are on the crystal's structure and ground state.", "The gap in r²SCAN is typically 20 to 30% too narrow, by our tests.", "With spin–orbit coupling a gap in r²SCAN is usually too narrow, so it needn't be nearer the real one than the gap without."], "caution": "Some of these results are doubtful; see the notes after them.", "structure": {"cell": {"a": 7.266}, "sites": [["Na", "8c", 0.25, 0.25, 0.25], ["Pt", "4a", 0, 0, 0], ["H", "24e", 0.2251, 0, 0]], "relaxed_in": "r²SCAN", "starting_structure": "a calculated one from the Materials Project"}, "values": {"host_band_gap_eV": 4.61, "stable_charges": [0], "further_charges_may_be_stable": true, "transition_levels": [], "formation_energy_with_fermi_level_at_valence_band_top_eV": {"0": 0.42}, "formation_energy_with_fermi_level_in_mid_gap_eV": 0.42, "growth_for_these_energies": {"chemical_potentials_from_elements_at_0_K_eV": {"Li": -0.54, "Na": -0.34}, "in_equilibrium_with": ["solid Na₂PtH₄ from the Materials Project", "solid Li₂PtH₂ from the Materials Project"]}}, "ground_state": {"method": "r²SCAN", "program": "our DFT code", "energy_above_hull_meV_per_atom": 0, "magnetic_order": "none"}, "notes_on_the_results": {"notes": ["Charges from +2 to −2 were calculated, in a supercell of 72 atoms whose images lie 10.3 Å apart. There, at one mean-value k-point, away from Γ, VASP relaxed 17 defect structures with PBEsol, and then, with r²SCAN, the best at each charge that the defect held. A relaxation stops, often at its first step in the second functional, once it is predicted to gain under 4 meV more in the first or 8 meV in the second, and that gain is counted. One that runs out of steps may have up to 50 meV left. The size correction (after Kumagai and Oba) uses a static permittivity of 6.6.", "Aligned by the mean electrostatic potential, HSE06's valence-band top lies 0.38 eV below r²SCAN's, and its conduction-band bottom 0.27 eV above r²SCAN's, whose gap is 3.95 eV with the supercell's settings. These values leave out spin–orbit coupling, which narrows the ground state's gap by 0.15 eV. Unless it is said below, a deep level stays put while those edges move, so its depth changes by that edge's shift.", "At a charge of 0, it has 12 H at 2.49 to 2.56 Å, where Na had 12 H at 2.58 Å. At a charge of +2, it has 12 H at 1.97 to 2.75 Å, where Na had 12 H at 2.58 Å, and lies 0.8 Å off the site, and one H atom has moved 2.4 Å towards the defect's site. At a charge of +1 the defect has the localised hole. 65% of its orbital is on one Pt, with 10% on one H nearby. The Pt's 6 bonds to H, of 1.64 Å, change by between −0.04 and +0.04 Å. The Pt moves 0.28 Å relative to those neighbours.", "By these energies the crystal can't form from H₂ at 1000 K and 1 bar (−0.71 eV for H), so the growth that needs the least of that gas is taken, whether or not it is the best.", "The following capture's numbers are only for information, and aren't settled, since the energy of one of its two charges isn't. At a charge of +1 the defect can capture an electron from the conduction-band bottom, which frees 3.47 eV. The atoms then move, by 3.3 amu^½ Å in mass-weighted distance, and give 2.42 eV to phonons, so the emission peaks at 1.05 eV. Of that relaxation, 0.36 eV is the correction for the cell's size, mostly for the ions' polarisation beyond it. The motion and its forces are only those within the cell. By the forces that set off that motion, the phonons' mean energy is 61 meV, and so the Huang–Rhys factor is 39. That makes the band 0.91 eV wide at half its height in the cold, and 1.00 eV at 300 K. The two states' parabolas cross 0.11 eV up, which is the classical barrier to capture without light. Any error in HSE06's gap passes into these energies.", "A hole traps itself beside it by 1.14 eV, and in the perfect crystal by 1.07 eV, so the defect hardly binds it, and the energy and levels at a charge of +1 aren't counted. Whether a charge more positive than 0 is stable isn't known, since that turns on an energy that this method can't give.", "These numbers aren't settled, and are only for information. With the Fermi level at the valence-band top, the formation energy came out at −1.66 eV at a charge of +2 and −0.72 eV at +1. A localised carrier's energy is from an orbital of the distorted cell without it, and moves with its band edge from r²SCAN to HSE06. Counted from the valence-band top, the runs put the level (+2/+1) at 0.94 eV and the level (+1/0) at 1.14 eV."], "on_the_method": {"known_error": "This sort of defect wasn't checked systematically, but donors' levels deeper than 0.1 eV were 0.4 eV from measured ones on average, and anion vacancies' 0.6 eV; formation energies were 0.5 eV off for Schottky and Frenkel pairs, nearly all in halides, and a like calculation of neutral oxygen vacancies was 0.8 eV off."}}, "run_times": {"this_property": ["Our DFT code, r²SCAN single point (9 atoms, 5×5×5 k-mesh): 3 s on 4 vCPUs (Intel Xeon 6975P-C).", "Our DFT code, HSE06 single point with band energies (9 atoms, 4×4×4 k-mesh, bands at 1 k-point): 6 s on 16 vCPUs (Intel Xeon).", "Our DFT code, r²SCAN single point with band energies (9 atoms, 6×6×6 k-mesh, bands at 4 k-points): 5 s on 4 vCPUs (Intel Xeon).", "Our DFT code, r²SCAN DFPT Γ-point phonons, permittivity and Born charges with their ground state (9 atoms, 5×5×5 k-mesh, further k-points of its own for the field's response): 14 s on 4 vCPUs (Intel Xeon).", "pydefect, finite-size charge corrections, 17 runs: 2 to 4 s each on 4 vCPUs (AMD EPYC), summing to 46 s.", "Its runs, timed or not, include those on the perfect crystal, and any on an element, but not those behind its hull of competing phases."]}}